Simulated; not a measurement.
{"formula": "Ba4Zr3TiO12", "space_group": "I4mm", "property": "relaxed structure and formation energy", "method": {"name": "r²SCAN", "program": "dft", "known_error": "On oxides and halides in our tests, it missed measured formation enthalpies by 0.07 eV per atom and volumes by 1% on average. Its competing phases and elements may have used one too. Put on one zero, their energies agreed within 0.13 meV per atom in nine of ten, but about one magnetic run in fifty ended in another state."}, "notes": ["A learned potential took the relaxation's first steps, and DFT finished it. No distortion of lower symmetry was looked for, except any that an order of spins or orbitals brings, so the crystal may be unstable against one.", "The hull is built from a list of measured and predicted phases of these elements, in the same method. Most of those were relaxed by a learned potential and then loosely by DFT, which in a few left the potential's cell as it was.", "In our tests the cohesive energies of 22 transition metals missed by 0.4 eV per atom on average, and a compound carries its elements' errors in proportion.", "A label such as Zr1 counts that element's sites, in the structure's order.", "In a wide-gap oxide of Ti, V, Nb, Ta, Mo or W, the gap in r²SCAN is typically 0 to 15% below the measured edge of absorption, by our tests."], "caution": "Some of these results are doubtful; see the notes after them.", "values": {"formation_energy_eV_per_atom": -3.539, "energy_above_hull_meV_per_atom": 10, "cohesive_energy_eV_per_atom": 6.74, "band_gap_eV": 3.1, "density_g_per_cm3": 6.15, "volume_Å3_per_atom": 14.34, "magnetic_order": "none", "dimensions_of_bonding": 3, "is_polar": true, "nearest_neighbours_Å": {"Ti–O": 1.92, "Zr–O": 2.06, "Ba–O": 2.91}, "neighbours": {"Ba": "12 O at 2.91 to 2.97 Å [BaO₁₂ cuboctahedron]", "Zr1 and Zr2": "6 O at 2.06 to 2.23 Å [ZrO₆ octahedron]", "Ti": "6 O (1 at 1.92, 4 at 2.01 and 1 at 2.11 Å) [TiO₆ octahedron, uneven bonds]", "O1, O2 and O4": "1 Zr at 2.06 to 2.23 Å, 1 Ti at 1.92 to 2.11 Å (Zr–O–Ti 178 to 180°) and 4 Ba at 2.92 to 2.96 Å", "O3 and O5": "2 Zr at 2.07 to 2.09 Å (177 to 180° apart) and 4 Ba at 2.91 to 2.97 Å"}, "shortest_distances_of_other_pairs_Å": {"Ba–Zr": 3.58, "Ba–Ti": 3.58}, "lowest_mixture_of_other_formulas": [{"formula": "BaZrO3", "space_group": "Pm-3m", "share_of_atoms": 0.75, "formation_energy_eV_per_atom": -3.596, "structure_is_from": "the Materials Project"}, {"formula": "BaTiO3", "space_group": "R3m", "share_of_atoms": 0.25, "formation_energy_eV_per_atom": -3.408, "structure_is_from": "the Materials Project"}], "energy_above_that_mixture_meV_per_atom": 10}, "structure": {"cell": {"a": 8.302, "c": 8.323}, "sites": [["Ba", "8c", 0.2495, 0.2495, 0], ["Zr", "2a", 0, 0, 0.2465], ["Zr", "4b", 0, 0.5, 0.2521], ["Ti", "2a", 0, 0, 0.7446], ["O", "2a", 0, 0, -0.0012], ["O", "2a", 0, 0, 0.5141], ["O", "4b", 0, 0.5, 0.0032], ["O", "8d", 0.2421, 0, 0.7533], ["O", "8d", 0.25, 0, 0.2558]], "relaxed_in": "r²SCAN", "before_relaxation": {"source": "an ordered model of a disordered alloy, made by putting other elements into a structure from the Materials Project or the Crystallography Open Database and relaxing it with the learned potential PET-OMat", "space_group": "I4mm", "cell": {"a": 8.363, "c": 8.411}, "sites": [["Ba", "8c", 0.2492, 0.2492, 0], ["Zr", "2a", 0, 0, 0.2452], ["Zr", "4b", 0, 0.5, 0.2525], ["Ti", "2a", 0, 0, 0.7418], ["O", "2a", 0, 0, 0.0023], ["O", "2a", 0, 0, 0.5159], ["O", "4b", 0, 0.5, 0.0044], ["O", "8d", 0.2427, 0, 0.7542], ["O", "8d", 0.25, 0, 0.2578]]}}, "notes_on_the_results": {"notes": ["Through its 12 O, Ba shares faces with 6 Ba, 6 Zr and 2 Ti, and corners with 12 Ba. Through its 6 O, each Zr shares faces with 8 Ba, and corners with 4 Zr (Zr–O–Zr 177 to 180°) and 2 Ti. Through its 6 O, Ti shares faces with 8 Ba, and corners with 6 Zr.", "The formation energy is relative to bcc Ba, ω-Zr (lower in r²SCAN than its usual form), ω-Ti (lower in r²SCAN than its usual form) and O₂ molecules.", "Another structure of this formula, one from the Materials Project in space group P4/mmm, lies 3 meV per atom above the crystal, which counts as a tie, and has nearly the same volume.", "No moments survive from a start with parallel spins.", "Whether the band gap is direct is left open, since the calculated cell is nearly 4 copies of a smaller one, whose bands it folds together."]}, "run_times": {"relaxation_and_ground_state": ["The learned potential PET-MAD, first guess at the structure, which DFT may not use (20 atoms): 15 s on 4 vCPUs (AMD EPYC).", "r²SCAN single point (20 atoms, 32 k-points, spin-polarised): 14 s on 4 vCPUs (AMD EPYC).", "r²SCAN relaxation (20 atoms, 32 k-points, 7 steps): 18 s on 4 vCPUs (AMD EPYC).", "r²SCAN relaxation (20 atoms, 192 k-points, 2 steps): 13 s on 16 vCPUs (AMD EPYC).", "r²SCAN single point with band energies (20 atoms, 32 k-points, bands at 37 k-points): 13 s on 16 vCPUs (AMD EPYC).", "r²SCAN single point with band energies (20 atoms, 32 k-points, bands at 6 k-points): 14 s on 4 vCPUs (AMD EPYC).", "Together these used 11 vCPU-minutes."]}}